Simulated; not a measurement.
{"formula": "BaCaSi", "space_group": "P-62m", "property": "orbital make-up of the electronic states", "method": {"name": "r²SCAN, with Löwdin's projections of the states", "program": "our DFT code", "known_error": "In our tests on 61 crystals, our DFT code and VASP agreed within 0.05 eV on a centre and 1 point on a share nine times in ten, but another choice of orbitals often changes a share by 10 to 60% of itself, and typically moves a centre by 0.1 eV, or by 0.3 for an early metal's d and 0.7 for a metal's p."}, "notes": ["Our DFT code projects the states on free atoms' orbitals, made orthogonal by Löwdin's method, and our own script averages over energy, so counts and shares are approximate.", "A shell's centre is the mean energy of the middle 80% of its filled states, over all its element's atoms, and its marks are the means around their 10% and 90% points. Its count includes its share of the bonds, so a formally empty shell has one too.", "Energies are from the Fermi level, and states are counted down to −17 eV. A shell may have gaps between its marks, so its centre is a mean and needn't be a level. Weight in a distant band can pull a mark far out, and the centre too.", "Densities of states are of both spins, and are converged to about 5%, except beside narrow peaks and in dips. Those at the Fermi level are averaged over about 0.1 eV, so beside a steep edge they take in its tail.", "The rest of the states lies in shells that aren't named, such as most elements' outer s, or in no orbital, as between the atoms. Most metals' empty p shells aren't projected on, so their neighbours' counts and shares take in part of that weight.", "The empty d shells of Ba and Ca are projected on for the shares, and not for the counts.", "The d shells of Ba and Ca are wide enough to take in part of the neighbours' states, so their weight at the Fermi level can be too high.", "These states are calculated without spin–orbit coupling, which would split Ba 5p."], "caution": "The crystal's structure or ground state is in some doubt; see the notes after the results.", "values": {"filled_shells": {"Ba 5p": {"electrons_per_atom": 6.0, "centre_eV": -13.99, "lower_mark_eV": -14.2, "upper_mark_eV": -13.8}, "Si 3p": {"electrons_per_atom": 4.4, "centre_eV": -1.29, "lower_mark_eV": -2.4, "upper_mark_eV": -0.6}}, "states_at_the_fermi_level_per_eV_per_atom": 0.014, "mean_states_per_eV_per_atom_in_ranges_from_the_fermi_level": {"−1.5 to 0 eV": 0.84, "−0.3 to 0 eV": 0.033, "0 to 0.3 eV": 0.021, "0 to 1.5 eV": 0.87}, "shares_at_the_fermi_level_percent": {"Si 3p": 47, "Ba 5d": 25, "Ca 3d": 17, "the rest": 11}, "states_at_the_fermi_level_per_eV_per_atom_of_its_element": {"Ba 5d": 0.011, "Ca 3d": 0.007, "Si 3p": 0.02}}, "structure": {"cell": {"a": 8.241, "c": 5.078}, "sites": [["Ba", "3f", 0.417, 0, 0], ["Ca", "3g", 0.74, 0, 0.5], ["Si", "1a", 0, 0, 0], ["Si", "2d", "1/3", "2/3", 0.5]], "relaxed_in": "r²SCAN", "starting_structure": "a calculated one from the Open Quantum Materials Database"}, "ground_state": {"method": "r²SCAN", "program": "our DFT code", "energy_above_hull_meV_per_atom": 58, "magnetic_order": "none"}, "notes_on_the_results": {"notes": ["Within 1.5 eV of the Fermi level the density of states, per eV and atom and averaged over about 0.1 eV, is highest (1.90) at +0.75 eV. It stays above half of that from +0.58 to +0.93 eV. Within 1.5 eV of the Fermi level it is lowest (0.009) at +0.05 eV.", "The remaining notes are on the crystal's structure and ground state.", "The crystal lies 58 meV per atom above another structure of this formula, one from the Materials Project in space group Pnma.", "The ground state's bands, in r²SCAN, touch or overlap only slightly, and that functional can close a real gap."]}, "run_times": {"this_property": ["Our DFT code, r²SCAN single point with density of states, 2 runs (9 atoms, 96 k-points, 1,053-point k-mesh for the density of states): 46 to 61 s each on 4 vCPUs (AMD EPYC).", "Of these, the runs added for the analysis of the shells (methods run: r²SCAN) used 3.1 vCPU-minutes.", "Of these, the runs added for the analysis of the Fermi level (methods run: r²SCAN) used 4.1 vCPU-minutes.", "A calculation may also rest on runs that weren't added for it."]}}